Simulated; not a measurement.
{"formula": "BiSbTeSe2", "space_group": "R3m", "property": "the electronic and static permittivities, Born charges and optical vibrations at Γ", "method": {"name": "the dielectric response, starting from the crystal as relaxed in r²SCAN+D4", "program": "our DFT code", "run_in": "r²SCAN+D4", "as_run": ["Our DFT code calculated the response to a field by perturbation theory in r²SCAN, and the vibrations at Γ from displacements in r²SCAN+D4, for the relaxed crystal."], "by_quantity": ["birefringence: r²SCAN, of the electrons alone, at long wavelengths; in size", "electronic permittivity: r²SCAN", "refractive index: r²SCAN, of the electrons alone, at long wavelengths"], "in_general": "Perturbation theory gives the electronic permittivity and, except in most magnets, the Born charges. Where it can't take the ground state's functional, another stands in. Harmonic vibrations give the ions' part. Against measurements, r²SCAN's electronic permittivity was typically 5% off (HSE06's 2%), at worst 31% high or 66% low, and the top frequency 3%. Across 120 crystals, r²SCAN's static permittivity was typically 4% off below 20, and 21% above. Our DFT code gives the electrons' response and force constants. A repeat uses VASP. Our own scripts take slopes where runs give only forces or Berry phases, impose symmetry and sum rules, find the modes, and apply Gonze and Lee's formulas.", "caveats": ["The real crystal has Bi and Sb mixed on one site, and Te and Se on another. This is an ordered model of it, with one element in each plane."]}, "notes": ["Our DFT code calculated the response to a field by perturbation theory in r²SCAN, and the vibrations at Γ from displacements in r²SCAN+D4, for the relaxed crystal."], "caution": "Some of these results are doubtful; see the notes after them.", "structure": {"cell": {"a": 4.177, "c": 30.013}, "sites": [["Bi", "3a", 0, 0, 0], ["Sb", "3a", 0, 0, 0.2091], ["Te", "3a", 0, 0, 0.8182], ["Se", "3a", 0, 0, 0.3849], ["Se", "3a", 0, 0, 0.6038]], "relaxed_in": "r²SCAN+D4", "starting_structure": "a calculated one, made by putting other elements into a structure from the Materials Project or the Crystallography Open Database and relaxing it with the learned potential PET-OMat"}, "values": {"electronic_permittivity": "20.29 (in r²SCAN)", "static_permittivity": 76.9, "refractive_index": "4.505 (in r²SCAN)", "birefringence": "1.192 (in r²SCAN)", "lowest_optical_vibration_at_Γ_in_cm⁻¹": 41, "highest_vibration_at_Γ_without_the_longitudinal_shift_in_cm⁻¹": 187, "highest_vibration_at_Γ_with_the_longitudinal_shift_in_cm⁻¹": 188}, "notes_on_the_results": {"notes": ["Electronic permittivity ε∞, with the ions held: 23.69 in the plane of a and b and 13.51 along c, with a mean of 20.29. Well below the gap and above the vibrations, the mean gives a refractive index of 4.505, and the birefringence is 1.192, with the lower index for a field along c. In r²SCAN, whose gaps are usually too narrow, the least direct gap is only 0.64 eV, and spin–orbit coupling is left out, so the index and the figures that follow from it may be far off.", "Born charges in e, as means over directions: Bi +5.82 (principal values +2.75, +7.36 and +7.36), Sb +5.08 (principal values +2.30, +6.47 and +6.47), Te −2.24 (principal values −3.27, −3.27 and −0.19), Se1 −3.77 (principal values −4.90, −4.90 and −1.52), Se2 −4.89 (principal values −5.66, −5.66 and −3.33). For a shift and a field along c they are +2.75, +2.30, −0.19, −1.52 and −3.33.", "Static permittivity, with the ions free and the cell held: 107 in the plane of a and b and 17.3 along c, with a mean of 76.9. Of the 56.6 that the ions add to the mean, 55.1 comes from the vibration at 74 cm⁻¹ (kinetic energy 54% Se, 25% Sb and 17% Bi). The lowest vibration that adds 0.1 or more is at 71 cm⁻¹ (34% Te, 29% Bi, 22% Sb and 15% Se), and adds 0.12. The polar vibrations' mean frequency, weighted by what each adds and taken over inverse squares, is 74 cm⁻¹.", "Optical vibrations at Γ, without the longitudinal shift, in cm⁻¹: 41* (×2), 71*, 74* (×2), 122* (×2), 133* (×2), 142*, 165*, 187*. Those marked * are infrared-active. The lowest one's kinetic energy is 42% Bi, 30% Sb and 23% Te, and the highest one's 50% Sb, 31% Te and 14% Se. With the field that a long polar wave brings, the highest frequency in any direction is 188 cm⁻¹, and that vibration's kinetic energy is 57% Sb, 31% Te and 11% Se."], "on_the_method": {"caveats": ["In r²SCAN, whose gaps are usually too narrow, the least direct gap is only 0.64 eV, and spin–orbit coupling is left out, so the index and the figures that follow from it may be far off."]}}, "run_times": {"this_calculation": ["Our DFT code, r²SCAN+D4 finite-difference Γ-point phonons with their ground state (5 atoms, 338 k-points): 2.0 min on 16 vCPUs (Intel Xeon).", "Our DFT code, r²SCAN DFPT permittivity and Born charges with their ground state (5 atoms, 338 k-points, 1,352-point k-mesh for the density and further k-points of its own for the field's response): 62 s on 16 vCPUs (Intel Xeon).", "Together these used 49 vCPU-minutes."]}}